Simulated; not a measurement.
{"formula": "LaMnGe3", "space_group": "Cmmm", "property": "relaxed structure and formation energy", "method": {"name": "r²SCAN", "program": "dft", "known_error": "On magnetic metals in our tests, it missed measured formation enthalpies by 0.08 eV per atom and volumes by 2% on average. Its competing phases and elements may have used any of our builds. Put on one zero, their energies agreed within 0.13 meV per atom in nine of ten, but about one magnetic run in fifty ended in another state."}, "notes": ["A learned potential took the relaxation's first steps, and DFT finished it. No distortion of lower symmetry was looked for, except any that an order of spins or orbitals brings, so the crystal may be unstable against one.", "The hull is built from a list of measured and predicted phases of these elements, in the same method. Most of those were relaxed by a learned potential and then loosely by DFT, which in a few left the potential's cell as it was.", "In our tests the cohesive energies of 22 transition metals missed by 0.4 eV per atom on average, and a compound carries its elements' errors in proportion.", "The states at the Fermi level are averaged over about 0.1 eV.", "A label such as Ge1 counts that element's sites, in the structure's order.", "The formation energy is relative to double hcp La, antiferromagnetic δ-Mn (lower in r²SCAN than its usual form) and diamond Ge.", "r²SCAN can give a metal moments that are too large, or that the real one lacks, and can choose the wrong order."], "values": {"formation_energy_eV_per_atom": -0.454, "energy_above_hull_meV_per_atom": 102, "cohesive_energy_eV_per_atom": 4.21, "band_gap_eV": 0.0, "states_at_fermi_level_per_eV_per_atom": 0.41, "unenhanced_sommerfeld_coefficient_mJ_per_K2_per_mol_of_atoms": 0.96, "density_g_per_cm3": 6.47, "volume_Å3_per_atom": 21.12, "magnetic_order": "antiferromagnetic", "kind_of_order_is_decided_in_this_method": true, "net_moment_μB_per_formula_unit": 0.0, "dimensions_of_bonding": 3, "is_polar": false, "nearest_neighbours_Å": {"Mn–Ge": 2.43, "La–Ge": 3.27}, "neighbours": {"La": "10 Ge at 3.27 to 3.32 Å and 4 Mn at 3.40 Å", "Mn": "5 Ge (2 at 2.43, 2 at 2.45 and 1 at 2.50 Å) and 4 La at 3.40 Å", "Ge1": "2 Mn at 2.45 Å, 1 Ge at 2.47 Å and 2 La at 3.27 Å [4 more Ge at 3.11 Å]", "Ge2": "2 Mn at 2.43 Å, 1 Ge at 2.46 Å and 2 La at 3.29 Å [4 more Ge at 3.11 Å]", "Ge3": "1 Mn at 2.50 Å, 2 Ge at 2.58 Å and 6 La (4 at 3.30 and 2 at 3.32 Å)"}, "lowest_mixture_of_other_formulas": [{"formula": "LaMn2Ge2", "space_group": "I4/mmm", "share_of_atoms": 0.5, "formation_energy_eV_per_atom": -0.653, "structure_is_from": "the Materials Project"}, {"formula": "La6Ge11", "space_group": "P2_1/c", "share_of_atoms": 0.283, "formation_energy_eV_per_atom": -0.808, "structure_is_from": "the Materials Project"}, {"formula": "Ge", "share_of_atoms": 0.217}], "energy_above_that_mixture_meV_per_atom": 102}, "structure": {"cell": {"a": 4.368, "b": 21.893, "c": 4.417}, "sites": [["La", "4i", 0, 0.1677, 0], ["Mn", "4j", 0, 0.3952, 0.5], ["Ge", "4i", 0, 0.4437, 0], ["Ge", "4j", 0, 0.0563, 0.5], ["Ge", "4j", 0, 0.2812, 0.5]], "relaxed_in": "r²SCAN", "before_relaxation": {"source": "a calculated one from the Alexandria database", "space_group": "Cmmm", "cell": {"a": 4.276, "b": 22.421, "c": 4.324}, "sites": [["La", "4i", 0, 0.1672, 0], ["Mn", "4j", 0, 0.3928, 0.5], ["Ge", "4i", 0, 0.4436, 0], ["Ge", "4j", 0, 0.0561, 0.5], ["Ge", "4j", 0, 0.2836, 0.5]]}}, "notes_on_the_results": {"notes": ["Another structure of this formula, one built by analogy with a form of LaCrGe₃, in space group P6_3/mmc, lies 52 meV per atom below the crystal. That structure has a formation energy of −0.506 eV per atom and 20.1 Å³ per atom, and is listed with 10 atoms in its primitive cell. On its own mesh of k-points, that structure's gap is zero in r²SCAN."]}, "run_times": {"relaxation_and_ground_state": ["The learned potential PET-OMat, first guess at the structure, which DFT may not use (10 atoms): 11 s on 4 vCPUs (Intel Xeon).", "r²SCAN single point, 3 runs (10 atoms, spin-polarised): from 23 s (60 k-points) to 36 s (160 k-points, light settings) on 4 vCPUs (Intel Xeon), summing to 91 s.", "r²SCAN single point, 13 runs (spin-polarised): from 5 s (10 atoms, 288 k-points, light settings) to 46 s (10 atoms, 480 k-points) on 16 vCPUs, summing to 3.5 min.", "r²SCAN relaxation, 4 runs (spin-polarised): from 15 s (10 atoms, 243 k-points, 5 steps) to 35 s (20 atoms, 108 k-points, 7 steps) on 16 vCPUs, summing to 1.7 min.", "r²SCAN single point with band energies (10 atoms, 480 k-points, bands at 198 k-points, spin-polarised): 54 s on 16 vCPUs (Intel Xeon).", "Together these used 1.8 vCPU-hours."]}}